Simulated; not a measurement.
{"material": "PdTe on 4H-SiC(0001)", "family": "contacts to silicon carbide", "design": {"semiconductor": "4H-SiC", "face": "(0001)", "contact": "PdTe"}, "method": "Our DFT code. The contact is strained by up to 7% to fit the semiconductor's face, in up to eight orientations. For each, the learned potential PET-MAD searches where the two crystals end and how their outer atoms lie. Cells are ranked by its interface energy plus its energy for straining 1 nm of the contact. The lowest four, of those within 0.4 J/m² of the lowest, are relaxed in r²SCAN with PAW at 480 eV. Each alternates semiconductor and contact, with no vacuum and two interfaces, which are searched separately. Unless the face is polar, its barrier is the mean of the two. The electrostatic potential in the semiconductor's middle places the bulk's HSE06 band edges against r²SCAN's Fermi level, and the result is the mean over the cells. A cell's k-mesh is shifted to leave out the zone's centre and its other high-symmetry points, so that r²SCAN's narrow gap holds the Fermi level back less. VASP supplied the edges' small steps from the k-mesh to the true extrema, and the valence edge's rise by spin–orbit coupling.", "check_against_measurements": {"summary": "This method failed its comparison with measurements on such contacts. Against 8 published barriers of cleanly laid or reacted contacts on bare 6H-SiC, it was 0.39 eV off (root mean square), and 0.18 eV too high on average. Seven more, on oxygen-covered 3C-SiC, were 0.71 eV too low. Over all 15, the difference between two contacts was 0.51 eV off, which is worse than the 0.41 eV of predicting none, and had the right sign in only 12 of 23 pairs that differ by 0.2 eV or more. Most compounds, and interface energies, are unchecked. The calculated gaps are 0.11 to 0.14 eV under the measured ones in Hara's thesis (Kyoto University). So these values are this method's, and aren't known to be a real contact's.", "properties": {}}, "no_result": "1 of its 1 searches gave no sound cell, as atoms overlapped or sank too deep into the semiconductor, no metal was left, or their runs were lost.", "run_times": ["structure search with the learned potential PET-MAD, 2 runs (182 atoms): 583 to 980 s each on 16 vCPUs (AMD EPYC, Intel Xeon)."]}